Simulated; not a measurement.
{"material": "amorphous SiO₂/largely crystalline HfO₂ with an oxide layer of 75% Ta and 25% Mo", "family": "dipole layers between amorphous silica and largely crystalline hafnia", "design": {"dopant": "Mo", "codopant": "Ta", "share": 75}, "added_cations_1e14_per_cm2": {"Mo": 1.81, "Ta": 5.44}, "method": "Learned potentials made this structure. NEP89 quenched the two films, and PET-MAD relaxed them, and then, with every mass set to 25 u, melted the middle of the stack at 5000 K, held it at 3200 K for 4.5 ps, cooled it to 1400 K in 9 ps and then to 100 K, and relaxed it. r²SCAN at 500 eV (PAW, Γ point, dipole correction) then relaxed it for up to 12 steps, towards 0.12 eV/Å. Atoms tagged 0 stayed where the potentials put them, and those tagged 2 moved as one body. The undoped stacks' and crystalline oxides' values were calculated beforehand in the DFT code, with the same PAW files. A threshold shift is the vacuum step of a blank, which is the same stack with a layer of HfO₂, less this stack's.", "check_against_measurements": "This method missed its check: for six elements, differences between mean shifts were 0.32 V off, where 0.25 was allowed and predicting no change gives 0.44. That supports a large change's direction, and not its size. The other quantities are unchecked. No measured shift was compared for Mo.", "limits": "There is no silicon channel, gate metal or fixed charge, and the layer was put at the interface by hand. The potentials have no explicit long-range electrostatics. PET-MAD's energies favour large dipoles more than r²SCAN's do, so it probably exaggerates differences between layers. The slab's free faces can set its gap. The melt's height is fixed by an assumed volume for each oxide, which the added thickness mostly repeats.", "note": "This is one small glass. Its step scatters from glass to glass by 0.6 to 1.2 V, depending on the layer, so only the mean of many is a prediction. A state's shares are as the DFT code divides it among the atoms, and another division would give other shares.", "zero_of_the_shifts": "The blank only adds HfO₂ to HfO₂, which should shift nothing, yet its vacuum step lies 0.26 ± 0.05 V from that of the stack with no layer, for an unknown cause. So the zero of these shifts is unsure by about that much, and those from the blank were mostly more negative than the measured ones.", "threshold_shift_of_all_cells_V": {"mean": -0.332, "standard_error": 0.071, "cells": 123, "mean_from_the_stack_with_no_layer": -0.061}, "r2SCAN": {"vacuum_step_hafnia_less_silica_eV": -0.839, "slab_gap_eV": 2.303, "highest_filled_state_shares": {"O": 0.95, "Si": 0.0, "Hf": 0.05, "Ta": 0.0, "Mo": 0.0}, "lowest_empty_state_shares": {"O": 0.4, "Si": 0.0, "Hf": 0.03, "Ta": 0.05, "Mo": 0.52}, "threshold_shift_V": -0.821, "largest_force_left_eV_per_angstrom": 0.073, "dopants": {"Mo": {"effective_coordination_number": 4.31, "oxygen_bond_angstrom": 1.806, "share_of_its_oxygens_on_Si": 0.22, "share_of_its_oxygens_on_Hf": 0.56}, "Ta": {"effective_coordination_number": 4.98, "oxygen_bond_angstrom": 1.946, "share_of_its_oxygens_on_Si": 0.08, "share_of_its_oxygens_on_Hf": 0.65}}, "Si_O_Si_bridges": 46, "oxygens_on_one_Si": 4, "O_O_bonds": 0}, "structure_from_the_learned_potentials": {"cell_angstrom": [10.5, 10.5, 30.0], "elements": "O O O O O O Si O O O O Si O Si O O O O O O Si Si O O O Si O O Si Si O O Si O O O Si Si O O O Si O Si O Si O O O O O Si Si Si O O Si Si O Si O Si O Si O O O Si O O O Si O Hf Hf O O Hf O Hf Hf O O Hf O O Hf O O O O O Hf Hf Hf O O O O O O Hf O Hf O O O Hf O Hf O Hf Hf Hf O O Hf O O O O O O Hf O O O O O O O O Hf O O O Hf Hf O O Hf Hf O O O Ta O Ta Ta O O O Mo Ta O Ta O O O Ta O O Mo O O O O O O O O O O", "tags": "01110010100100101010101110010100001011001011010001100111001001001101110112221122112222222111111122212222122211122111112121111222112112212122211111111111111111111111111111111", "positions_angstrom": [[5.513, 0.102, 5.532], [9.629, 0.71, 9.805], [6.529, 5.688, 15.962], [6.635, 7.186, 10.084], [1.048, 9.253, 6.296], [4.401, 6.578, 8.42], [4.342, 3.406, 9.656], [0.268, 1.223, 5.491], [5.55, 1.062, 12.538], [9.171, 1.807, 7.477], [7.974, 6.078, 5.363], [4.138, 1.733, 12.152], [6.774, 4.021, 6.341], [9.333, 6.546, 8.105], [8.092, 0.614, 11.954], [2.059, 8.61, 8.61], [8.828, 8.951, 10.686], [5.366, 3.629, 8.423], [9.196, 6.601, 9.734], [2.837, 3.448, 8.983], [5.264, 7.615, 9.338], [8.251, 4.642, 6.142], [4.733, 4.527, 10.8], [7.984, 7.106, 12.239], [3.889, 3.142, 12.888], [6.03, 10.327, 8.546], [4.247, 4.987, 6.378], [6.332, 0.166, 10.086], [10.263, 1.562, 8.63], [2.54, 8.413, 10.141], [8.074, 7.434, 7.55], [4.642, 2.486, 6.124], [9.298, 1.867, 5.857], [9.106, 3.44, 5.42], [0.172, 0.065, 12.089], [2.879, 0.58, 6.031], [6.564, 0.137, 11.695], [1.79, 5.904, 11.881], [4.71, 0.629, 8.006], [7.489, 8.835, 5.436], [2.905, 0.758, 12.656], [4.408, 0.924, 6.416], [1.77, 7.235, 10.949], [1.658, 0.545, 11.609], [7.22, 0.104, 7.493], [4.436, 4.598, 12.414], [5.75, 8.758, 8.309], [9.016, 5.047, 7.531], [2.831, 7.26, 6.475], [1.577, 1.993, 10.912], [2.183, 9.862, 10.695], [1.318, 0.357, 6.412], [1.547, 7.996, 7.202], [1.525, 3.324, 9.979], [3.26, 5.7, 12.575], [1.446, 4.627, 10.932], [7.268, 7.373, 6.117], [4.265, 6.544, 6.799], [6.349, 9.134, 12.242], [5.257, 3.793, 6.81], [1.049, 0.831, 7.949], [7.172, 8.135, 13.214], [5.643, 7.14, 6.156], [7.098, 10.354, 5.881], [4.306, 2.026, 10.545], [4.139, 8.187, 10.356], [0.276, 7.023, 7.485], [9.326, 10.425, 11.164], [10.048, 0.425, 14.83], [0.205, 3.063, 9.106], [8.124, 0.929, 5.219], [8.15, 7.457, 10.653], [2.007, 2.962, 16.997], [0.426, 1.903, 24.35], [0.426, 7.158, 24.348], [5.679, 3.056, 24.772], [1.306, 7.324, 20.408], [3.951, 0.365, 20.426], [9.18, 8.308, 24.773], [9.177, 9.743, 23.244], [1.665, 2.716, 19.142], [0.343, 9.429, 19.197], [2.171, 8.305, 24.774], [7.426, 7.159, 24.353], [7.426, 0.654, 22.764], [3.925, 0.654, 22.762], [2.176, 4.492, 23.252], [5.677, 8.307, 24.781], [9.177, 5.865, 24.722], [5.74, 4.762, 21.088], [5.643, 10.001, 21.159], [0.015, 2.02, 19.887], [7.546, 5.591, 20.557], [0.485, 2.053, 15.767], [7.429, 1.982, 17.072], [9.248, 4.723, 21.074], [7.43, 3.38, 22.957], [3.926, 5.905, 22.766], [0.429, 5.896, 22.769], [7.438, 7.896, 17.577], [0.428, 3.371, 22.959], [3.926, 7.156, 24.353], [5.673, 0.616, 24.718], [2.175, 9.741, 23.243], [3.865, 8.961, 19.308], [0.426, 8.62, 22.95], [2.179, 5.863, 24.723], [5.678, 4.496, 23.247], [8.266, 7.387, 20.433], [8.914, 8.633, 19.066], [2.66, 6.638, 18.301], [5.676, 9.744, 23.249], [9.18, 4.494, 23.251], [7.104, 0.812, 20.559], [0.908, 4.635, 18.736], [2.483, 0.927, 18.552], [5.922, 9.482, 17.677], [3.505, 3.932, 18.788], [2.174, 3.053, 24.78], [7.55, 5.228, 18.58], [3.927, 3.379, 22.962], [2.746, 2.072, 20.738], [2.162, 4.517, 21.106], [4.137, 3.626, 20.656], [7.494, 2.032, 19.049], [9.175, 0.613, 24.717], [3.927, 8.627, 22.964], [0.426, 0.646, 22.765], [9.56, 9.279, 16.868], [9.744, 6.84, 18.262], [7.425, 5.906, 22.769], [7.283, 9.83, 19.16], [0.378, 0.316, 20.687], [9.177, 3.055, 24.777], [5.674, 5.865, 24.721], [4.961, 0.602, 18.544], [7.427, 1.91, 24.346], [0.573, 5.564, 20.563], [7.425, 8.627, 22.962], [2.175, 0.611, 24.715], [3.925, 1.906, 24.348], [2.58, 9.327, 15.488], [2.181, 9.887, 21.043], [0.344, 3.544, 14.544], [3.858, 5.354, 16.022], [8.35, 6.236, 17.191], [4.975, 7.668, 16.952], [7.237, 4.488, 14.588], [10.257, 5.384, 14.613], [5.338, 2.023, 20.744], [4.35, 10.139, 16.282], [8.698, 4.841, 13.501], [4.881, 6.749, 15.508], [2.124, 8.401, 19.055], [1.949, 8.788, 17.177], [2.348, 5.071, 17.381], [9.436, 2.049, 16.913], [3.629, 7.754, 14.662], [0.854, 8.69, 14.579], [3.75, 1.316, 17.063], [8.806, 4.693, 16.03], [2.234, 0.83, 15.653], [9.719, 9.202, 15.157], [7.187, 2.769, 15.081], [7.038, 0.148, 16.597], [1.125, 5.562, 16.06], [8.244, 9.047, 14.037], [9.358, 7.017, 15.376], [5.704, 4.888, 13.396], [5.124, 2.447, 16.738], [0.719, 6.035, 13.094], [9.032, 10.14, 21.019], [6.17, 7.455, 14.253]]}, "structure_after_r2SCAN": {"cell_angstrom": [10.5, 10.5, 30.0], "elements": "O O O O O O Si O O O O Si O Si O O O O O O Si Si O O O Si O O Si Si O O Si O O O Si Si O O O Si O Si O Si O O O O O Si Si Si O O Si Si O Si O Si O Si O O O Si O O O Si O Hf Hf O O Hf O Hf Hf O O Hf O O Hf O O O O O Hf Hf Hf O O O O O O Hf O Hf O O O Hf O Hf O Hf Hf Hf O O Hf O O O O O O Hf O O O O O O O O Hf O O O Hf Hf O O Hf Hf O O O Ta O Ta Ta O O O Mo Ta O Ta O O O Ta O O Mo O O O O O O O O O O", "tags": "01110010100100101010101110010100001011001011010001100111001001001101110112221122112222222111111122212222122211122111112121111222112112212122211111111111111111111111111111111", "positions_angstrom": [[5.513, 0.102, 5.532], [9.631, 0.7, 9.792], [6.6, 5.658, 15.89], [6.645, 7.166, 10.058], [1.048, 9.253, 6.296], [4.401, 6.578, 8.42], [4.341, 3.404, 9.651], [0.268, 1.223, 5.491], [5.568, 1.069, 12.526], [9.171, 1.807, 7.477], [7.974, 6.078, 5.363], [4.156, 1.744, 12.147], [6.774, 4.021, 6.341], [9.333, 6.546, 8.105], [8.114, 0.616, 11.935], [2.059, 8.61, 8.61], [8.83, 8.942, 10.663], [5.366, 3.629, 8.423], [9.207, 6.587, 9.727], [2.837, 3.448, 8.983], [5.271, 7.613, 9.335], [8.251, 4.642, 6.142], [4.748, 4.527, 10.777], [7.984, 7.088, 12.21], [3.922, 3.156, 12.881], [6.03, 10.327, 8.546], [4.247, 4.987, 6.378], [6.34, 0.175, 10.079], [10.263, 1.562, 8.63], [2.564, 8.438, 10.134], [8.074, 7.434, 7.55], [4.642, 2.486, 6.124], [9.298, 1.867, 5.857], [9.106, 3.44, 5.42], [0.203, 0.029, 12.047], [2.879, 0.58, 6.031], [6.584, 0.144, 11.686], [1.82, 5.923, 11.842], [4.71, 0.629, 8.006], [7.489, 8.835, 5.436], [2.914, 0.78, 12.643], [4.408, 0.924, 6.416], [1.79, 7.27, 10.938], [1.678, 0.559, 11.586], [7.22, 0.104, 7.493], [4.463, 4.609, 12.388], [5.75, 8.758, 8.309], [9.016, 5.047, 7.531], [2.831, 7.26, 6.475], [1.56, 2.015, 10.917], [2.249, 9.908, 10.659], [1.318, 0.357, 6.412], [1.547, 7.996, 7.202], [1.521, 3.336, 9.969], [3.283, 5.704, 12.534], [1.457, 4.658, 10.888], [7.268, 7.373, 6.117], [4.265, 6.544, 6.799], [6.368, 9.14, 12.228], [5.257, 3.793, 6.81], [1.049, 0.831, 7.949], [7.214, 8.145, 13.185], [5.643, 7.14, 6.156], [7.098, 10.354, 5.881], [4.307, 2.028, 10.54], [4.158, 8.194, 10.355], [0.276, 7.023, 7.485], [9.34, 10.41, 11.149], [10.122, 0.404, 14.764], [0.203, 3.066, 9.095], [8.124, 0.929, 5.219], [8.156, 7.445, 10.634], [2.071, 2.926, 16.91], [0.487, 1.891, 24.235], [0.488, 7.146, 24.233], [5.74, 3.044, 24.656], [1.405, 7.289, 20.32], [4.017, 0.345, 20.315], [9.241, 8.296, 24.658], [9.238, 9.731, 23.129], [1.723, 2.7, 19.048], [0.412, 9.396, 19.112], [2.233, 8.293, 24.659], [7.487, 7.147, 24.238], [7.487, 0.642, 22.648], [3.987, 0.642, 22.646], [2.238, 4.48, 23.136], [5.738, 8.295, 24.665], [9.238, 5.853, 24.606], [5.798, 4.74, 20.975], [5.712, 9.986, 21.038], [0.074, 1.997, 19.78], [7.594, 5.592, 20.47], [0.55, 2.033, 15.674], [7.481, 1.973, 16.954], [9.293, 4.717, 20.96], [7.491, 3.368, 22.841], [3.988, 5.893, 22.651], [0.491, 5.884, 22.653], [7.51, 7.884, 17.473], [0.489, 3.359, 22.844], [3.987, 7.144, 24.237], [5.735, 0.604, 24.603], [2.237, 9.729, 23.128], [3.936, 8.946, 19.207], [0.488, 8.608, 22.835], [2.24, 5.851, 24.607], [5.739, 4.484, 23.132], [8.312, 7.387, 20.334], [8.971, 8.634, 18.98], [2.737, 6.622, 18.203], [5.737, 9.732, 23.134], [9.241, 4.482, 23.135], [7.169, 0.796, 20.448], [0.975, 4.619, 18.632], [2.545, 0.902, 18.465], [5.997, 9.473, 17.556], [3.57, 3.914, 18.687], [2.236, 3.041, 24.664], [7.612, 5.216, 18.491], [3.988, 3.367, 22.847], [2.802, 2.049, 20.638], [2.203, 4.484, 20.985], [4.201, 3.602, 20.557], [7.544, 2.006, 18.92], [9.237, 0.601, 24.602], [3.989, 8.615, 22.848], [0.487, 0.634, 22.65], [9.632, 9.26, 16.804], [9.823, 6.828, 18.2], [7.487, 5.894, 22.654], [7.341, 9.822, 19.046], [0.45, 0.3, 20.58], [9.238, 3.043, 24.661], [5.736, 5.853, 24.606], [5.022, 0.588, 18.429], [7.488, 1.898, 24.231], [0.626, 5.547, 20.449], [7.487, 8.615, 22.847], [2.236, 0.599, 24.6], [3.987, 1.894, 24.232], [2.658, 9.289, 15.401], [2.25, 9.855, 20.931], [0.402, 3.524, 14.46], [3.943, 5.297, 15.962], [8.425, 6.229, 17.124], [5.043, 7.625, 16.919], [7.306, 4.482, 14.495], [10.326, 5.364, 14.558], [5.399, 2.003, 20.619], [4.418, 10.107, 16.182], [8.77, 4.846, 13.42], [4.954, 6.713, 15.47], [2.197, 8.387, 18.974], [2.021, 8.766, 17.09], [2.436, 5.046, 17.305], [9.495, 2.058, 16.798], [3.707, 7.701, 14.607], [0.927, 8.675, 14.506], [3.807, 1.297, 16.962], [8.868, 4.691, 15.944], [2.295, 0.789, 15.565], [9.792, 9.182, 15.094], [7.275, 2.756, 14.948], [7.118, 0.134, 16.484], [1.215, 5.533, 15.971], [8.331, 9.04, 13.952], [9.445, 7.017, 15.32], [5.744, 4.926, 13.333], [5.19, 2.406, 16.593], [0.752, 6.057, 13.044], [9.097, 10.133, 20.896], [6.25, 7.484, 14.259]]}, "run_times": ["melt and quench of 2 cells with the learned potential PET-MAD, 64 runs (173 atoms): 2,261 to 5,002 s each on 4 vCPUs (AMD EPYC, Intel Xeon).", "r²SCAN relaxation, 128 runs (173 atoms): 143 to 1,154 s each on 16 vCPUs (AMD EPYC, Intel Xeon).", "HSE06 single point, 4 runs (173 atoms): 465 to 1,065 s each on 16 vCPUs (AMD EPYC, Intel Xeon)."]}